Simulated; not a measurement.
{"formula": "MgMnWO6", "space_group": "P4_2nm", "property": "electric field gradients and quadrupole couplings", "method": {"name": "r²SCAN+U (U = 1.7 eV on Mn and 3 eV on W)", "program": "dft", "known_error": "In our tests on 74 crystals, none a known magnet or with a U, 83 quadrupole couplings lay typically 10% from the measured ones, but small ones can be far off, and in four salts with nearly degenerate d orbitals Fe's Mössbauer splittings were mostly 1.6 to 3 times too large."}, "notes": ["The gradients are for atoms at rest. Vzz is the tensor's principal value of largest size. A coupling is the size of eQVzz/h, for the isotope's tabulated quadrupole moment Q (Stone, IAEA, INDC(NDS)-0833, 2021). A site's number counts its element's sites in the structure's order.", "Spin–orbit coupling is left out, which can move the gradients at and beside W. In our tests it moved some heavy elements' by next to nothing, and Bi's in Bi₂Se₃ by over half.", "We haven't compared a gradient at W with measurement, so the known error doesn't cover it.", "The gradients are those of the magnetic state, whose order, uneven filling of the orbitals or slight distortion can give a site a gradient or an asymmetry that the structure's symmetry forbids. Where it makes a site's atoms differ, the largest is given. An NQR line leaves out the hyperfine field of that order, which would split it.", "The remaining notes are on the crystal's structure and ground state.", "In our tests on oxides, the gap in r²SCAN with a U missed measured ones by 0.5 eV on average, and was about as often too wide as too narrow.", "r²SCAN+U can choose the wrong magnetic order, or give one to a crystal that really has none."], "caution": "Some of these results are doubtful; see the notes after them.", "values": {"sites": {"Mg": {"Vzz_1e21_V_per_m2": 0.39, "asymmetry": 0.87, "isotope": "25Mg", "quadrupole_coupling_size_MHz": 1.89, "highest_NQR_line_MHz": 0.512}, "Mn": {"Vzz_1e21_V_per_m2": 1.22, "asymmetry": 0.4, "Vzz_axis": "at right angles to c (towards a neighbouring O)", "isotope": "55Mn", "quadrupole_coupling_size_MHz": 9.77, "highest_NQR_line_MHz": 2.84}, "W": {"Vzz_1e21_V_per_m2": -5.0, "asymmetry": 0.96}, "O1": {"Vzz_1e21_V_per_m2": 5.52, "asymmetry": 0.66, "isotope": "17O", "quadrupole_coupling_size_MHz": 3.41, "highest_NQR_line_MHz": 0.955}, "O2": {"Vzz_1e21_V_per_m2": 7.07, "asymmetry": 0.55, "isotope": "17O", "quadrupole_coupling_size_MHz": 4.38, "highest_NQR_line_MHz": 1.25}, "O3": {"Vzz_1e21_V_per_m2": 6.56, "asymmetry": 0.81, "isotope": "17O", "quadrupole_coupling_size_MHz": 4.06, "highest_NQR_line_MHz": 1.11}}}, "structure": {"cell": {"a": 4.582, "c": 8.852}, "sites": [["Mg", "2a", 0, 0, 0], ["Mn", "2a", 0, 0, 0.3293], ["W", "2a", 0, 0, 0.667], ["O", "4c", 0.1848, 0.1848, 0.4954], ["O", "4c", 0.2024, 0.2024, 0.1739], ["O", "4c", 0.2072, 0.2072, 0.8169]], "relaxed_in": "r²SCAN+U (U = 1.7 eV on Mn and 3 eV on W)", "starting_structure": "a calculated one from the Alexandria database"}, "ground_state": {"method": "r²SCAN+U", "program": "dft", "energy_above_hull_meV_per_atom": 61, "magnetic_order": "antiferromagnetic"}, "notes_on_the_results": {"notes": ["By Löwdin's projections, Mn's d orbitals hold 4.92 electrons, and dxy + dx²−y² − (dxz + dyz)/2 − dz² is +0.03, with z along the axis of Vzz. These counts move charge from anions to cations, so they compare only between sites with like neighbours, and to about 0.03 electron. A positive imbalance makes Vzz more positive, but uneven p orbitals, which aren't counted, often outweigh it.", "Where the asymmetry is near 1, Vzz's sign and axis say little."]}, "run_times": {"this_property": ["r²SCAN+U single point with electric field gradients (36 atoms, 128 k-points, spin-polarised): 60 s on 16 vCPUs (AMD EPYC).", "r²SCAN+U single point (36 atoms, 128 k-points, spin-polarised): 73 s on 16 vCPUs (AMD EPYC).", "Together these used 35 vCPU-minutes."]}}